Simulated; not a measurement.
{"formula": "Zn5Ga2Al", "space_group": "Pbam", "property": "orbital make-up of the electronic states", "method": {"name": "r²SCAN, with Löwdin's projections of the states", "program": "our DFT code", "known_error": "In our tests on 61 crystals, our DFT code and VASP agreed within 0.05 eV on a centre and 1 point on a share nine times in ten, but another choice of orbitals often changes a share by 10 to 60% of itself, and typically moves a centre by 0.1 eV, or by 0.3 for an early metal's d and 0.7 for a metal's p."}, "notes": ["Our DFT code projects the states on free atoms' orbitals, made orthogonal by Löwdin's method, and our own script averages over energy, so counts and shares are approximate.", "A shell's centre is the mean energy of the middle 80% of its filled states, over all its element's atoms, and its marks are the means around their 10% and 90% points. Its count includes its share of the bonds, so a formally empty shell has one too.", "In our tests against measurement (in arXiv:1505.05245 and arXiv:2007.11150), r²SCAN put the d states of Zn and Cd 1.6 to 3.2 eV too high.", "Energies are from the Fermi level, and states are counted down to −17 eV. A shell may have gaps between its marks, so its centre is a mean and needn't be a level. Weight in a distant band can pull a mark far out, and the centre too.", "Densities of states are of both spins, and are converged to about 5%, except beside narrow peaks and in dips. Those at the Fermi level are averaged over about 0.1 eV, so beside a steep edge they take in its tail."], "caution": "Some of these results are doubtful; see the notes after them.", "values": {"filled_shells": {"Zn 3d": {"electrons_per_atom": 10.0, "centre_eV": -7.93, "lower_mark_eV": -8.4, "upper_mark_eV": -7.5}, "Ga 4s": {"electrons_per_atom": 1.5, "centre_eV": -6.53, "lower_mark_eV": -10.3, "upper_mark_eV": -1.6}, "Ga 4p": {"electrons_per_atom": 3.0, "centre_eV": -4.18, "lower_mark_eV": -8.7, "upper_mark_eV": -0.8}, "Al 3p": {"electrons_per_atom": 2.7, "centre_eV": -4.78, "lower_mark_eV": -9.4, "upper_mark_eV": -1.0}}, "states_at_the_fermi_level_per_eV_per_atom": 0.28, "mean_states_per_eV_per_atom_in_ranges_from_the_fermi_level": {"−1.5 to 0 eV": 0.29, "−0.3 to 0 eV": 0.27, "0 to 0.3 eV": 0.29, "0 to 1.5 eV": 0.3}, "shares_at_the_fermi_level_percent": {"Ga 4p": 31, "Al 3p": 12, "Ga 4s": 7, "Zn 3d": 2, "the rest": 48}, "states_at_the_fermi_level_per_eV_per_atom_of_its_element": {"Zn 3d": 0.011, "Ga 4s": 0.079, "Ga 4p": 0.35, "Al 3p": 0.26}}, "structure": {"cell": {"a": 5.588, "b": 11.124, "c": 3.926}, "sites": [["Zn", "2a", 0, 0, 0], ["Zn", "4g", 0.0008, 0.2487, 0], ["Zn", "4h", 0.2473, 0.8739, 0.5], ["Ga", "4h", 0.2499, 0.1255, 0.5], ["Al", "2c", 0, 0.5, 0]], "relaxed_in": "r²SCAN", "starting_structure": "a calculated one from the Alexandria database"}, "ground_state": {"method": "r²SCAN", "program": "our DFT code", "energy_above_hull_meV_per_atom": 63, "magnetic_order": "none"}, "notes_on_the_results": {"notes": ["Within 1.5 eV of the Fermi level the density of states, per eV and atom and averaged over about 0.1 eV, is highest (0.34) at +1.20 eV. Within 1.5 eV of the Fermi level it is lowest (0.26) at +0.75 eV.", "The rest of the states lies in shells that aren't named, such as most elements' outer s, or in no orbital, as between the atoms. At the Fermi level it is so large that the named shells are a poor description. Most metals' empty p shells aren't projected on, so their neighbours' counts and shares take in part of that weight."]}, "run_times": {"this_property": ["Our DFT code, r²SCAN single point with density of states (16 atoms, 252 k-points, 1,224-point k-mesh for the density of states): 46 s on 16 vCPUs (AMD EPYC)."]}}